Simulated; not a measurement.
{"fragment": "CH3C(CH)CH", "formula": "C4H5", "face": "Mo(110)", "about": "Part of a network of reactions for the thermal atomic layer deposition of Mo on itself. The slab was cut from the crystal at rev-vdW-DF2's lattice (a = 3.149 Å), and is 6.7 Å thick, with its lowest 50% of atoms held. In rev-vdW-DF2's tests of this slab with Cl, CO and an adatom, a finer k-mesh than the energies' moved an energy of adsorption by up to 0.03 eV (1.5%), a wider cell (where the site was the same) by 0.02 eV (0.8%), and more held layers by 0.02 eV (0.9%), where the percentages are of those energies' mean size. ", "method": "Plane-wave PAW DFT. rev-vdW-DF2 made the structures and vibrations, from starts that learned potentials proposed, and r²SCAN+rVV10, optB88-vdW and RPBE are single points on those structures. optB88-vdW is close kin to rev-vdW-DF2, so their agreement shows little, and RPBE has no dispersion, so it binds large fragments too weakly. A star marks what is adsorbed. Each fragment is alone in its cell on a clean face, where a film that grows is crowded and rough. Energies are electronic, with no zero-point energy unless they say so. The slab is Mo64, with its lowest 32 atoms held, in a cell of 1.12 nm² by 25 Å, with a dipole correction. Its k-mesh is 2×2 shifted for structures and 3×3 for energies, which are extrapolated from a Gaussian smearing of 0.2 eV. Each energy had a search for lower electronic states. rev-vdW-DF2's also tested for a magnet, and the other methods have spin only where it found one. Free molecules and solids were relaxed in rev-vdW-DF2 too, in cells and meshes of their own, and each method has one cutoff for them and the slab. Atoms count as bonded within 1.22 times the sum of their covalent radii plus 0.1 Å, and hollows of different stacking aren't told apart. Wavenumbers are with the slab held still, so by the reduced mass the stretch of a bond to one of its atoms is too low, by up to about half where that atom is much the lighter.", "search": "The learned potential PET-MAD relaxed 56 starts, which were made by docking it at random sites. It then tried 32 changes to the lowest. Another learned potential relaxed 96 more starts. DFT relaxed 4 of the proposed structures.", "known_errors": ["Against 9 binding energies of H, O and small molecules on Ru, Rh and Ir, derived from measurements, the mean absolute error was 0.33 eV (29% of the mean size) in rev-vdW-DF2, 0.49 (43%) in r²SCAN+rVV10, 0.33 (29%) in optB88-vdW and 0.29 (25%) in RPBE. In rev-vdW-DF2, all of them were too strong. RPBE's error is mostly that of NH₃ and two alkanes, which it binds too weakly or not at all. In rev-vdW-DF2, 7 differences between them of over 0.2 eV (0.61 on average) were 25% off, and 100% had the right sign. So rev-vdW-DF2 missed our pass mark (0.2 eV and 25%, with differences under 50% off and 85% right in sign). Trends between faces are barely tested. No measured case had a halogen, a precursor or a large ligand, or was on Mo or a compound.", "A random 75 early fragments were searched again, about three times as hard and from another seed. In rev-vdW-DF2 that found a state over 0.1 eV lower (3% of a mean formation energy) in 6 of them, by at most 0.8 eV. The larger ones among them had had about 50 to 65 starts on PET-MAD, where later ones have 112."], "formation_energy_eV": {"reaction": "4 CH4(g) → CH3C(CH)CH* + 5.5 H2(g)", "rev-vdW-DF2": 2.1, "r²SCAN+rVV10": 2.39, "optB88-vdW": 2.18, "RPBE": 3.53, "range": "1.43 eV, 56% of their mean size (0.29 eV without RPBE)", "signs": "agree"}, "in_rev-vdW-DF2": {"bonded": "C to 3 Mo (×2); C to 1 Mo", "bonds_to_the_slab_Å": {"C1–Mo(s)": [2.17, 2.23, 2.48], "C3–Mo(s)": [2.3], "C4–Mo(s)": [2.18, 2.28, 2.32]}, "own_bonds_Å": {"C1–H2": 1.12, "C1–C3": 1.44, "C3–C4": 1.45, "C4–H5": 1.13, "C3–C6": 1.51, "C6–H7": 1.1, "C6–H8": 1.1, "C6–H9": 1.1}, "bader_charge_e": -1.28, "bader_charges_e": {"C1": -0.62, "H2": -0.0, "C3": -0.08, "C4": -0.65, "H5": -0.01, "C6": 0.03, "H7": 0.01, "H8": 0.01, "H9": 0.02}, "work_function_eV": {"clean": 4.84, "with_it": 4.38}, "d_band_centre_of_the_bonded_atoms_when_clean_eV": -0.21, "largest_move_of_a_slab_atom_Å": 0.12, "wavenumbers_cm-1": "97 125 164 230 285 327 369 502 523 570 712 734 832 971 996 1045 1079 1246 1287 1347 1424 1426 2636 2766 2931 2992 3019", "poses_and_their_eV_above_it_on_the_structures_mesh": [["C to 3 Mo (×2); C to 1 Mo", 0.0], ["C to 3 Mo (×2); C to 2 Mo", 0.02], ["C to 3 Mo (×3)", 0.04]], "structure_Å": "C1 0.00 0.00 1.59; H2 0.90 0.30 2.18; C3 -1.23 0.40 2.22; C4 -2.48 0.09 1.55; H5 -3.35 0.56 2.10; C6 -1.23 1.16 3.52; H7 -2.08 1.85 3.59; H8 -0.29 1.73 3.64; H9 -1.30 0.45 4.36; Mo(s) -0.10 -1.55 0.07; Mo(s) -1.13 1.15 0.04; Mo(s) 1.63 1.03 0.04; Mo(s) -2.86 -1.48 0.09; Mo(s) -3.89 1.13 0.03"}, "run_times": ["a search for a fragment's poses with the learned potential PET-MAD (73 atoms): 127 s on 16 vCPUs (AMD EPYC).", "relaxations with a learned potential, and not DFT (73 atoms): 14 s on one shared H100.", "rev-vdW-DF2 relaxation of a slab, 5 runs (64 to 73 atoms): 29 to 122 s each on 16 vCPUs (AMD EPYC).", "rev-vdW-DF2 single point on a slab, with a search for lower electronic states, 4 runs (64 to 73 atoms): 20 to 325 s each on 16 vCPUs (AMD EPYC).", "r²SCAN+rVV10 single point on a slab, with a search for lower electronic states, 2 runs (64 to 73 atoms): 135 to 166 s each on 16 vCPUs (AMD EPYC).", "optB88-vdW single point on a slab, with a search for lower electronic states, 2 runs (64 to 73 atoms): 41 to 53 s each on 16 vCPUs (AMD EPYC).", "RPBE single point on a slab, with a search for lower electronic states, 2 runs (64 to 73 atoms): 37 to 45 s each on 16 vCPUs (AMD EPYC).", "rev-vdW-DF2 force constants of an adsorbate by finite differences in the DFT code, 2 runs (73 atoms): 331 to 384 s each on 16 vCPUs (AMD EPYC)."]}